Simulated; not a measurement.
{"material": "amorphous Tb₀.₆Sc₀.₄O₁.₅ on 4H-SiC", "family": "amorphous insulators on GaN and silicon carbide", "design": {"channel": "4H-SiC", "host": "Tb", "guest": "Sc", "share": 0.4, "nitrogen": 0}, "what": "one cell of amorphous Tb₀.₆Sc₀.₄O₁.₅", "formula": "Sc16Tb24O60", "method": "Quenched from the melt with the learned potential PET-MAD, which also gave the vibrations, and relaxed with its cell in r²SCAN (our DFT code). The gap with vibrations is from one snapshot, so its difference from the gap at rest is noisy. A gap is at Γ. It passes over one filled level for every 20 anions, and up to as many empty ones that are spread over fewer than ten atoms. The optical permittivity is from r²SCAN in VASP.", "check_against_measurements": {"summary": "Barriers for holes were compared with 18 photoemission values from three groups, mostly of simple oxides on GaN. A change of insulator within one group's values was 0.63 eV off, against 1.03 eV for predicting no change, but among the metal oxides alone it was hardly better than predicting no change. Barriers for electrons failed the same check (1.6 eV off, no better than no change), and oxynitrides, the interface's own dipole and the other properties are unchecked.", "properties": {"barrier for holes": {"bar": "missed, with an error in a change of 0.63 eV, where 0.5 was allowed and predicting no change gives 1.03", "least_change_taken_as_resolved": "0.65 eV"}}, "failed": {"barrier for electrons": "an error in a change of 1.63 eV, against a bar of 0.50 and 1.60 for predicting no change"}}, "known_limit": "Against 12 measured cases on GaN and SiC, ten of this method's conduction edges were within about 0.8 eV, as often high as low. MgO's was about 3 eV too low, and that of an oxide of Al and Ti 1.5 eV too high. So a change in the barrier for electrons between insulators was no better than predicting none. Where our DFT code holds a lanthanide's 4f shell in the core, it uses pslibrary's PAW files with an added f projector. That projector was set by agreement with VASP, so a repeat in VASP isn't wholly independent.", "caveats": ["The learned potential treated Tb as Y. DFT has Tb with its 4f shell in the core, so the edges leave out any 4f levels.", "By our own rule, a cell is partly crystallised if its cations' strongest Bragg peak is over half a perfect crystal's. Glassy ones have 0.15 to 0.4 of it, and some lie between.", "The hybrid's gaps of these glasses can miss those of real films by about 2 eV either way. Silica's is 9.9 eV against a measured 8.9 (Afanas'ev and Stesmans, 2000), and MgO's barriers on GaN are 2.3 eV for holes and 0.1 for electrons, against a measured 1.2 and 2.8 (Supardan and colleagues, 2019)."], "quench_ps": 14.1, "partly_crystallised": true, "density_g_cm3": 6.608, "optical_permittivity_zz": 4.015, "gap_ev": {"r2scan": 4.314, "hse06": 5.328, "dielectric_dependent_pbe0": 6.061, "dielectric_dependent_pbe0_with_vibrations": 5.852}, "cations": {"Sc": {"anions_around": 5.625, "median_bond_angstrom": 2.106}, "Tb": {"anions_around": 6.583, "median_bond_angstrom": 2.313}}, "largest_force_left_ev_angstrom": 0.353, "structure_from_learned_potential": {"lattice_angstrom": [[11.136, 0.0, 0.0], [0.0, 11.136, 0.0], [0.0, 0.0, 11.136]], "sites_fractional": [["Tb", 0.1212, 0.2664, 0.3666], ["Tb", 0.1427, 0.7496, 0.0705], ["O", 0.3403, 0.6383, 0.3884], ["Sc", 0.855, 0.0499, 0.359], ["Sc", 0.8734, 0.3936, 0.4191], ["O", 0.7874, 0.0422, 0.5301], ["Tb", 0.7441, 0.6438, 0.6039], ["Sc", 0.1716, 0.4384, 0.9322], ["O", 0.5215, 0.6469, 0.1917], ["O", 0.0927, 0.4194, 0.7696], ["Tb", 0.134, 0.5672, 0.3226], ["O", 0.2154, 0.0425, 0.3889], ["Tb", 0.4585, 0.4665, 0.773], ["Sc", 0.6152, 0.0689, 0.1343], ["O", 0.4489, 0.9114, 0.4187], ["O", 0.9875, 0.4361, 0.2385], ["O", 0.7798, 0.7862, 0.7659], ["Tb", 0.8926, 0.01, 0.9618], ["O", 0.4555, 0.3965, 0.123], ["O", 0.0015, 0.9362, 0.3567], ["Sc", 0.3894, 0.0711, 0.36], ["Tb", 0.4329, 0.695, 0.5644], ["Tb", 0.8918, 0.9201, 0.6483], ["O", 0.7399, 0.376, 0.2771], ["O", 0.2229, 0.0036, 0.0584], ["O", 0.2862, 0.842, 0.6095], ["O", 0.2738, 0.2739, 0.9589], ["O", 0.7124, 0.9533, 0.0143], ["Tb", 0.4365, 0.1845, 0.8394], ["O", 0.5666, 0.5296, 0.9364], ["Tb", 0.1691, 0.8976, 0.7911], ["O", 0.0774, 0.0839, 0.853], ["Sc", 0.3926, 0.4998, 0.2623], ["O", 0.5621, 0.8598, 0.6417], ["Sc", 0.9174, 0.4104, 0.8579], ["Tb", 0.9028, 0.7488, 0.3485], ["Tb", 0.677, 0.7853, 0.1163], ["Tb", 0.8943, 0.2801, 0.1479], ["O", 0.0852, 0.7078, 0.4613], ["Sc", 0.6791, 0.6438, 0.863], ["O", 0.4758, 0.1728, 0.2462], ["O", 0.6833, 0.0864, 0.3085], ["Tb", 0.6514, 0.8955, 0.4496], ["Tb", 0.081, 0.2198, 0.7066], ["Sc", 0.3641, 0.2431, 0.1234], ["Tb", 0.7246, 0.1959, 0.6901], ["O", 0.0147, 0.8498, 0.939], ["O", 0.3409, 0.0063, 0.8146], ["O", 0.1863, 0.2434, 0.5454], ["O", 0.5734, 0.604, 0.6955], ["O", 0.5998, 0.6974, 0.4538], ["O", 0.493, 0.9068, 0.1445], ["O", 0.7301, 0.1942, 0.072], ["O", 0.3149, 0.5307, 0.8876], ["O", 0.8375, 0.5543, 0.7728], ["O", 0.7633, 0.8758, 0.2831], ["O", 0.5668, 0.7776, 0.9227], ["Tb", 0.6319, 0.3595, 0.0192], ["Sc", 0.1319, 0.0077, 0.2271], ["O", 0.7404, 0.3108, 0.526], ["O", 0.3212, 0.5347, 0.6186], ["Tb", 0.4232, 0.9908, 0.6277], ["O", 0.4563, 0.1609, 0.4973], ["O", 0.0192, 0.6778, 0.2028], ["O", 0.0557, 0.7318, 0.7248], ["O", 0.5684, 0.0722, 0.7439], ["Tb", 0.3503, 0.3506, 0.5226], ["Tb", 0.6532, 0.5545, 0.327], ["O", 0.0488, 0.446, 0.4782], ["O", 0.8177, 0.5617, 0.4452], ["O", 0.0363, 0.5783, 0.9662], ["O", 0.9875, 0.0902, 0.1176], ["O", 0.2962, 0.7924, 0.9506], ["O", 0.896, 0.27, 0.7502], ["O", 0.5977, 0.3086, 0.8313], ["O", 0.2106, 0.8448, 0.2367], ["O", 0.802, 0.0278, 0.7867], ["O", 0.9316, 0.2144, 0.348], ["Sc", 0.9374, 0.6993, 0.8579], ["Tb", 0.3905, 0.7837, 0.2726], ["O", 0.8176, 0.4264, 0.0167], ["O", 0.2012, 0.1912, 0.1962], ["O", 0.4715, 0.1237, 0.0213], ["O", 0.2728, 0.6072, 0.15], ["Sc", 0.1329, 0.1623, 0.0084], ["O", 0.077, 0.9789, 0.6235], ["Sc", 0.6479, 0.915, 0.8119], ["Sc", 0.1469, 0.8869, 0.4816], ["Tb", 0.6161, 0.2574, 0.3815], ["Sc", 0.3784, 0.9487, 0.999], ["O", 0.503, 0.4264, 0.3944], ["O", 0.3757, 0.3046, 0.7058], ["O", 0.2604, 0.4019, 0.3344], ["O", 0.8173, 0.8011, 0.5192], ["Sc", 0.9026, 0.5657, 0.1119], ["O", 0.0301, 0.3147, 0.9871], ["O", 0.8035, 0.6853, 0.9906], ["Tb", 0.4196, 0.6412, 0.0064], ["Tb", 0.1221, 0.5718, 0.6241], ["O", 0.7811, 0.6453, 0.2172]]}, "structure_after_r2scan": {"lattice_angstrom": [[10.953, 0.199, -0.452], [0.199, 11.197, 0.85], [-0.452, 0.85, 11.344]], "sites_fractional": [["Tb", 0.1422, 0.2246, 0.4009], ["Tb", 0.1567, 0.7063, 0.1084], ["O", 0.2774, 0.6281, 0.2884], ["Sc", 0.8539, 0.0446, 0.3181], ["Sc", 0.854, 0.3673, 0.5074], ["O", 0.7532, 0.0546, 0.4575], ["Tb", 0.7476, 0.6458, 0.6194], ["Sc", 0.1739, 0.4666, 0.9564], ["O", 0.5083, 0.6259, 0.1852], ["O", 0.0842, 0.449, 0.78], ["Tb", 0.1196, 0.5304, 0.3739], ["O", 0.2034, 0.0129, 0.4112], ["Tb", 0.4377, 0.4753, 0.7697], ["Sc", 0.6311, 0.0396, 0.1343], ["O", 0.4175, 0.8867, 0.4159], ["O", 0.0185, 0.4295, 0.2394], ["O", 0.7685, 0.7898, 0.7612], ["Tb", 0.8932, 0.0419, 0.9465], ["O", 0.4932, 0.3432, 0.183], ["O", 0.9982, 0.9154, 0.3396], ["Sc", 0.3725, 0.0604, 0.3533], ["Tb", 0.4373, 0.7295, 0.5774], ["Tb", 0.8567, 0.9401, 0.6286], ["O", 0.7658, 0.3719, 0.3369], ["O", 0.3064, 0.0917, 0.0209], ["O", 0.2693, 0.8328, 0.6327], ["O", 0.2893, 0.3154, 0.9774], ["O", 0.7157, 0.9619, 0.0003], ["Tb", 0.4106, 0.179, 0.8547], ["O", 0.5556, 0.5138, 0.9389], ["Tb", 0.1441, 0.9132, 0.799], ["O", 0.0812, 0.1243, 0.8499], ["Sc", 0.3819, 0.4736, 0.2502], ["O", 0.5539, 0.8885, 0.6309], ["Sc", 0.9143, 0.39, 0.849], ["Tb", 0.8957, 0.7429, 0.3593], ["Tb", 0.6737, 0.7805, 0.098], ["Tb", 0.9256, 0.2858, 0.1584], ["O", 0.0767, 0.6924, 0.4878], ["Sc", 0.6778, 0.6321, 0.872], ["O", 0.5244, 0.0812, 0.2686], ["O", 0.753, 0.1623, 0.1825], ["Tb", 0.6253, 0.9084, 0.4273], ["Tb", 0.113, 0.2774, 0.6907], ["Sc", 0.3917, 0.2199, 0.121], ["Tb", 0.7029, 0.2189, 0.7323], ["O", 0.0031, 0.8698, 0.9324], ["O", 0.3299, 0.9971, 0.8209], ["O", 0.2399, 0.1805, 0.5796], ["O", 0.5735, 0.6165, 0.7053], ["O", 0.5761, 0.7008, 0.4375], ["O", 0.5, 0.8869, 0.1288], ["O", 0.8089, 0.2435, 0.9178], ["O", 0.2918, 0.5741, 0.8438], ["O", 0.8261, 0.5526, 0.8004], ["O", 0.737, 0.9032, 0.2626], ["O", 0.5634, 0.7733, 0.9143], ["Tb", 0.6481, 0.3316, 0.0097], ["Sc", 0.1298, 0.9976, 0.2387], ["O", 0.6871, 0.2902, 0.547], ["O", 0.3329, 0.5591, 0.5925], ["Tb", 0.3838, 0.0144, 0.6332], ["O", 0.4491, 0.1539, 0.4726], ["O", 0.0169, 0.6719, 0.2336], ["O", 0.0372, 0.7547, 0.7352], ["O", 0.5388, 0.086, 0.7478], ["Tb", 0.3863, 0.3312, 0.532], ["Tb", 0.6565, 0.5411, 0.3438], ["O", 0.0496, 0.3653, 0.5038], ["O", 0.8184, 0.5485, 0.4852], ["O", 0.0372, 0.5984, 0.9965], ["O", 0.0185, 0.0927, 0.1044], ["O", 0.2679, 0.7899, 0.9605], ["O", 0.8954, 0.3137, 0.6924], ["O", 0.5646, 0.3168, 0.8188], ["O", 0.2435, 0.8805, 0.1758], ["O", 0.7886, 0.0326, 0.768], ["O", 0.968, 0.1705, 0.3369], ["Sc", 0.9321, 0.7193, 0.8741], ["Tb", 0.4126, 0.7652, 0.2765], ["O", 0.8079, 0.4344, 0.0596], ["O", 0.247, 0.161, 0.2269], ["O", 0.5308, 0.1691, 0.0255], ["O", 0.2775, 0.5367, 0.0882], ["Sc", 0.1443, 0.184, 0.9996], ["O", 0.0444, 0.9825, 0.6133], ["Sc", 0.6376, 0.9193, 0.801], ["Sc", 0.1199, 0.8789, 0.5085], ["Tb", 0.6202, 0.2432, 0.366], ["Sc", 0.3524, 0.9281, 0.0134], ["O", 0.5048, 0.4212, 0.3959], ["O", 0.3207, 0.3251, 0.7208], ["O", 0.2655, 0.3823, 0.3694], ["O", 0.8027, 0.8087, 0.511], ["Sc", 0.9029, 0.5651, 0.1324], ["O", 0.042, 0.3373, 0.9975], ["O", 0.8005, 0.6861, 0.9963], ["Tb", 0.4154, 0.6396, 0.9862], ["Tb", 0.1557, 0.6145, 0.6777], ["O", 0.7796, 0.6485, 0.2326]]}, "run_times": ["r²SCAN and HSE06 on the channel's crystal in our DFT code (8 atoms): 8 s on 16 vCPUs (Intel Xeon).", "melt, quench and vibrations of the glass with PET-MAD, 6 runs (100 atoms): 1,841 to 5,750 s each on 4 vCPUs (AMD EPYC).", "r²SCAN relaxation of the glass in our DFT code, 6 runs (100 atoms): 122 to 673 s each on 16 vCPUs (AMD EPYC, Intel Xeon).", "levels of the glass in our DFT code, once with HSE06 and twice with dielectric-dependent PBE0, 6 runs (100 atoms): 209 to 408 s each on 16 vCPUs (AMD EPYC, Intel Xeon).", "melt and quench of the insulator on the channel with PET-MAD, 10 runs (275 atoms): 703 to 1,773 s each on 16 vCPUs (AMD EPYC, Intel Xeon).", "r²SCAN relaxation of the stack in our DFT code, 10 runs (371 atoms): 225 to 680 s each on 16 vCPUs (AMD EPYC, Intel Xeon)."]}